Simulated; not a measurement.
{"formula": "Fe2Rh3Pt2", "space_group": "Cmmm", "property": "electric field gradients and quadrupole couplings", "method": {"name": "r²SCAN", "program": "dft", "known_error": "These runs use the DFT code's usual PAW data, as the ground state did."}, "notes": ["The gradients are for atoms at rest. Vzz is the tensor's principal value of largest size. A site's number counts its element's sites in the structure's order.", "Spin–orbit coupling is left out, which can move the gradients at and beside Pt. In our tests it moved some heavy elements' by next to nothing, and Bi's in Bi₂Se₃ by over half.", "We haven't compared a gradient at Pt with measurement, so the known error doesn't cover it.", "The gradients are those of the magnetic state, whose order, uneven filling of the orbitals or slight distortion can give a site a gradient or an asymmetry that the structure's symmetry forbids. Where it makes a site's atoms differ, the largest is given.", "The remaining notes are on the crystal's structure and ground state.", "r²SCAN puts the magnetic metals Cr, Fe and Co too low in energy beside many of their compounds, so one that has been made can seem unstable, most of all where that element is among its competing phases.", "r²SCAN can give a metal moments that are too large, or that the real one lacks, and can choose the wrong order."], "caution": "Some of these results are doubtful; see the notes after them.", "values": {"sites": {"Fe": {"Vzz_1e21_V_per_m2": 1.26, "asymmetry": 0.14}, "Rh1": {"Vzz_1e21_V_per_m2": -1.03, "asymmetry": 0.07}, "Rh2": {"Vzz_1e21_V_per_m2": 0.45, "asymmetry": 0.19}, "Pt": {"Vzz_1e21_V_per_m2": 6.46, "asymmetry": 0.99}}}, "structure": {"cell": {"a": 2.7, "b": 26.908, "c": 2.71}, "sites": [["Fe", "4i", 0, 0.1382, 0], ["Rh", "2a", 0, 0, 0], ["Rh", "4j", 0, 0.4299, 0.5], ["Pt", "4j", 0, 0.2945, 0.5]], "relaxed_in": "r²SCAN", "starting_structure": "a calculated one from the Alexandria database"}, "ground_state": {"method": "r²SCAN", "program": "dft", "energy_above_hull_meV_per_atom": 113, "magnetic_order": "antiferromagnetic"}, "notes_on_the_results": {"notes": ["At Pt, a coarser mesh of k-points changes the gradient by 10%.", "By Löwdin's projections in the DFT code, Pt's d orbitals hold 9.02 electrons, and dxy + dx²−y² − (dxz + dyz)/2 − dz² is −0.01, with z along the axis of Vzz. These counts move charge from anions to cations, so they compare only between sites with like neighbours, and to about 0.03 electron. A positive imbalance makes Vzz more positive, but uneven p orbitals, which aren't counted, often outweigh it.", "The gradient at Pt is what is left of large parts that cancel.", "At Fe, Rh1 and Rh2, a coarser mesh of k-points may change the gradient by up to a quarter, or by 0.04 × 10²¹ V/m² where it is small.", "Where the asymmetry is near 1, Vzz's sign and axis say little."]}, "run_times": {"this_property": ["r²SCAN single point with electric field gradients (7 atoms, 4,050 k-points, spin-polarised): 4.2 min on 16 vCPUs (Intel Xeon).", "r²SCAN single point with electric field gradients on a coarser k-mesh as a check (7 atoms, 2,875 k-points, spin-polarised): 2.3 min on 16 vCPUs (Intel Xeon).", "r²SCAN single point (7 atoms, 900 k-points, spin-polarised): 74 s on 16 vCPUs (Intel Xeon).", "Together these used 2.1 vCPU-hours."]}}